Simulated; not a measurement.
{"property": "core-level binding energies and their shifts (XPS)", "surface": "bare Si(100), with buckled dimers (p(2×2))", "species": "SiH3Cl (chlorosilane), after a reaction on the surface. It is split into SiH3 (bonded to the surface's Si) and Cl (bonded to the surface's Si). Within the adsorbate 1 Si–Cl bond opened.", "structure_from": "r²SCAN+rVV10 in our DFT code relaxed it, after a search with a learned potential. That search was for the whole adsorbate and met this product on the way, so other products may lie lower, and the barrier to it wasn't calculated. In that functional it lies at -2.34 eV from the clean slab and the free adsorbate.", "series": ["Core levels of the products of the adsorption of the chlorosilanes on bare Si(100), with buckled dimers (p(2×2)), changing the number of Cl", "Core levels of the products of the adsorption of SiH3Cl on Si(100), changing how the surface is ended"], "slab": "The slab was cut from the bulk crystal, with 7 atomic layers and an H-capped back. The lowest 2 layers and their H are held. Here its cell has 57 Si, 19 H and Cl in all, on 1.18 nm², which makes 0.85 of the added species per nm². The p(2×2) buckling stands in for the real face's closely related c(4×2).", "definition": "A binding energy is the energy that takes one electron out of that atom's core shell, with the other electrons relaxed and the nuclei held, as in the main line of an X-ray photoelectron spectrum (XPS). It counts from the clean face's vacuum level, with the substrate's own lines held where they are on the clean face, as spectra are aligned in practice. A measured spectrum counts from the sample's Fermi level, and so lies several eV lower, so it's the distances between the lines here, the substrate's included, that compare with one. A shift is this line less the other, so that a positive one is a higher binding energy. Its initial-state part is the change in the depth of the shell's Kohn–Sham level without a hole, and its final-state part is the rest, which is negative where the hole is better screened. Satellites, multiplets and vibrations are left out.", "method": "Plane-wave PAW DFT in VASP 6.6.1, in r²SCAN, HSE06 and PBEsol, all on that one structure, with a cutoff of 450 eV, real-space projectors, Gaussian smearing of 0.05 eV, a shifted 2×2 mesh, and the Coulomb kernel cut off across the vacuum. The PAW files are Si_GW, H and Cl_GW. Each energy is the difference of two self-consistent total energies, with and without the hole (ΔSCF). The hole is spherical and has no spin, and the rest of the core is frozen. The runs have no spin. The electron leaves the slab. Our own classical correction turns the thin slab, with a hole in every cell, into a thick solid with one hole. It treats the hole as a charge in a layered dielectric (after Komsa and Pasquarello, Phys. Rev. Lett. 110, 095505, 2013), whose permittivity is the slab's own answer to a field in r²SCAN. With a hole the bands' fillings are held, with few or no empty bands, so VASP's warnings of too few bands and of their order are expected. The energy is minimised until a step gains under 3 meV, or for at most 16 steps (twice, if those still gain over 30), in PBEsol from the ground state's orbitals, and then in each other functional from the last one's. That aims at the state which grows out of the ground state, though where the hole pulls an empty level down, electrons can drift into it. HSE06 took one point of that mesh, plus r²SCAN's change from there to the whole mesh. Charges are Bader's, from critic2, and count the hole's own. They're only a rough guide to a shift, since a hole makes its atom's basin swell, and the border between two atoms of one element moves easily. So a species' gain of Bader electrons overstates what the hole draws from the slab, most of all where its atom is bonded to the surface. A bond here is a distance within about 0.4 Å of the sum of two covalent radii. For H that is 0.3 Å, so a line's fragment may be named without an H that bridges to the surface.", "scale": "The calculation gives only differences, so each functional is made to match one measured line of each element, which no shift depends on: Si 2p3/2 at 107.1 eV in SiH4 gas (our estimate from the 107.3 eV that Ozaki et al., 2016 give for Si 2p, which we take for the doublet's centre); Cl 2p3/2 at 207.39 eV in HCl gas (as given by Beach, 1985).", "known_errors": "Our lab check was on bare and ended faces of Si, Ge, diamond and SiC, small organic molecules on Si and Ge, and bare III–V faces. r²SCAN missed 31 measured shifts between two lines of one element in one sample by 0.12 eV on average, or 25% of their mean size (HSE06 by 0.12 eV and PBEsol by 0.14 eV), and by 0.6 at most, and had the right sign in 24 of the 25 of 0.2 eV or more. It missed 6 distances between lines of unlike elements by 0.17 eV on average, or 0.06% (HSE06 by 0.16 eV and PBEsol by 0.24 eV), and by 0.3 at most. In a change of those from one species or surface to another it missed by 0.23 eV, or 25% of the changes' mean size. That met our own marks. It had no case like this one, with such a species on this sort of substrate, so these values' errors may be larger. On the molecules by which we chose the PAW files, r²SCAN's shifts differed on average from those of all-electron PySCF, whose whole core relaxes, by 0.18 eV for Si (7%; 6 molecules; 0.11 eV in the final-state part alone) and 0.09 eV for Cl (3%; 7 molecules; 0.03 eV in the final-state part alone). In tests on a few insulators and semiconductors, a line moved by 0.03 eV on average and 0.16 at most with the holes twice as far apart, at the same coverage (21 holes, in PBEsol); by 0.03 eV on average and 0.10 at most with a thicker slab (9 holes, in PBEsol); by 0.01 eV on average and 0.08 at most with a finer k-mesh (15 holes, in PBEsol); by 0.03 eV on average and 0.13 at most with a cutoff of 600 eV and exact projectors (9 holes, in r²SCAN). No shift of a surface species from a free molecule was checked against measurements, and such a one also has the error of the face's vacuum level. The lines are for this coverage, and include the field of the species in the other cells. In three PBEsol tests outside metals, a quarter of the coverage moved a line by 0.14 to 0.37 eV, or 14 to 27% of the species' change to the vacuum level. A line also depends on its structure: bonds 0.02 Å shorter moved one molecule's Hf 4f by 0.22 eV.", "substrate": {"about": "Its own lines are of a hole on one atom near the clean slab's middle, which is only 4 Å under its outermost atoms, moved by their initial-state shifts to the mean of that element's atoms there.", "binding_energy_eV": {"Si 2p3/2": {"r²SCAN": 104.24, "HSE06": 104.29, "PBEsol": 104.34}}, "standard_deviation_of_those_atoms'_levels_in_r²SCAN_eV": {"Si": 0.17}, "electronic_permittivity_in_the_slab's_middle_in_r²SCAN": 12.7, "change_of_the_vacuum_level_from_the_clean_face's_in_r²SCAN_eV": 0.01}, "lines": [{"line": "Si 2p3/2", "atom": "Si1", "which_is": "Si in SiH3, bonded to 3 H, and to Si of the surface", "atoms_like_it_with_itself": 1, "bond_lengths_ang": {"H": [1.48, 1.48, 1.49], "surface Si": [2.34]}, "height_over_the_clean_face's_outermost_heavy_atom_ang": 1.9, "binding_energy_eV": {"r²SCAN": 105.16, "HSE06": 105.17, "PBEsol": 105.11}, "shifts": [{"from": "the substrate's own line", "eV": {"r²SCAN": 0.92, "HSE06": 0.88, "PBEsol": 0.77}, "initial-state_part_in_r²SCAN_eV": -0.29, "final-state_part_in_r²SCAN_eV": 1.21}, {"from": "free SiH3Cl's Si bonded to 3 H and Cl", "eV": {"r²SCAN": -2.89, "HSE06": -2.89, "PBEsol": -2.89}, "initial-state_part_in_r²SCAN_eV": -0.57, "final-state_part_in_r²SCAN_eV": -2.32}], "in_r²SCAN": {"bader_charge_without_and_with_the_hole_e": [1.96, 0.87], "species'_gain_of_bader_electrons_with_the_hole": 0.87, "correction_for_the_hole's_images_already_included_eV": 2.73}}, {"line": "Cl 2p3/2", "atom": "Cl2", "which_is": "Cl, bonded to Si of the surface", "atoms_like_it_with_itself": 1, "bond_lengths_ang": {"surface Si": [2.08]}, "height_over_the_clean_face's_outermost_heavy_atom_ang": 1.6, "binding_energy_eV": {"r²SCAN": 204.02, "HSE06": 203.96, "PBEsol": 203.96}, "shifts": [{"from": "free SiH3Cl's Cl bonded to Si", "eV": {"r²SCAN": -2.24, "HSE06": -2.27, "PBEsol": -2.32}, "initial-state_part_in_r²SCAN_eV": 0.16, "final-state_part_in_r²SCAN_eV": -2.4}], "in_r²SCAN": {"bader_charge_without_and_with_the_hole_e": [-0.77, -0.03], "species'_gain_of_bader_electrons_with_the_hole": -0.01, "correction_for_the_hole's_images_already_included_eV": 2.6}}, {"line": "Si 2p3/2", "atom": "Si3", "which_is": "surface Si bonded to 3 Si, and to Cl of the species", "atoms_like_it_with_itself": 1, "bond_lengths_ang": {"Si": [2.36, 2.36, 2.41], "species Cl": [2.08]}, "height_over_the_clean_face's_outermost_heavy_atom_ang": -0.3, "binding_energy_eV": {"r²SCAN": 105.06, "HSE06": 105.12, "PBEsol": 105.09}, "shifts": [{"from": "the substrate's own line", "eV": {"r²SCAN": 0.82, "HSE06": 0.83, "PBEsol": 0.74}, "initial-state_part_in_r²SCAN_eV": 0.61, "final-state_part_in_r²SCAN_eV": 0.21}], "in_r²SCAN": {"bader_charge_without_and_with_the_hole_e": [0.66, -0.51], "correction_for_the_hole's_images_already_included_eV": 2.37}}, {"line": "Si 2p3/2", "atom": "Si4", "which_is": "surface Si bonded to 3 Si, and to Si of the species", "atoms_like_it_with_itself": 1, "bond_lengths_ang": {"Si": [2.36, 2.36, 2.41], "species Si": [2.34]}, "height_over_the_clean_face's_outermost_heavy_atom_ang": -0.3, "binding_energy_eV": {"r²SCAN": 104.37, "HSE06": 104.44, "PBEsol": 104.46}, "shifts": [{"from": "the substrate's own line", "eV": {"r²SCAN": 0.12, "HSE06": 0.15, "PBEsol": 0.12}, "initial-state_part_in_r²SCAN_eV": 0.01, "final-state_part_in_r²SCAN_eV": 0.11}], "in_r²SCAN": {"bader_charge_without_and_with_the_hole_e": [0.07, -1.49], "correction_for_the_hole's_images_already_included_eV": 2.4}}], "agreement_of_the_functionals": {"shifts_whose_sign_they_agree_on": 5, "shifts_whose_sign_they_disagree_on": 0, "their_mean_span": "0.07 eV, or 5% of the shifts' mean size"}, "clean_face's_top_atoms'_binding_energies_in_r²SCAN_eV": ["Si bonded to 3 Si, 0.0 Å deep: 103.74", "Si bonded to 4 Si, 1.5 Å deep: 104.27", "Si bonded to 3 Si, 0.7 Å deep: 104.46"], "structure": {"about": "In Å, with z along the outward normal. The atoms with lines are numbered, and the rest of the species and the slab's nearest atoms follow.", "cell_ang": [[10.872, 0.0, 0.0], [0.0, 10.872, 0.0], [0.0, 0.0, 22.0]], "atoms": ["Si1 0.00 0.00 0.00", "Cl2 2.86 -2.85 -0.25", "Si3 2.35 -2.35 -2.21", "Si4 0.65 -0.65 -2.15", "H -0.56 -1.16 0.73", "H -1.05 1.04 -0.13", "H 1.16 0.56 0.74", "Si 4.15 -1.34 -3.36", "Si 1.34 -4.14 -3.36", "Si -1.15 -1.51 -3.40", "Si 1.52 1.15 -3.40", "Si 2.84 -0.14 -4.89", "Si 0.14 -2.84 -4.90"]}, "run_times": ["the ground state of a slab in VASP, in PBEsol and then r²SCAN, with its answer to a field (77 atoms): 385 s on 16 vCPUs (AMD EPYC).", "the ground state of a slab in VASP, in PBEsol and then r²SCAN and then HSE06 (77 atoms): 305 s on 16 vCPUs (AMD EPYC).", "a core hole of a slab in VASP, in PBEsol and then r²SCAN, 4 runs (77 atoms): 174 to 262 s each on 16 vCPUs (AMD EPYC, Intel Xeon).", "a core hole of a slab in VASP, in PBEsol and then r²SCAN and then HSE06, 4 runs (77 atoms): 263 to 291 s each on 16 vCPUs (AMD EPYC, Intel Xeon)."]}